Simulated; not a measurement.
{"formula": "K2S3", "space_group": "Cmc2_1", "property": "electronic permittivity and Born charges", "method": {"name": "HSE06 perturbation theory, with the ions held, on the structure from r²SCAN+rVV10", "program": "dft", "known_error": "In our tests of HSE06 on 19 crystals without moments, the electronic permittivity was typically 2% from the measured one, and at worst 35% too low."}, "notes": ["Those differ slightly, which adds to the error of any difference between the runs, and can by itself fail a check.", "The indices and the reflectance, at normal incidence, hold well below the gap and above the vibrations, and the polarisability is by Clausius and Mossotti's relation. A single permittivity is a mean over directions, and the single index and the reflectance follow from the mean electronic permittivity. The principal indices are listed lowest first, and the birefringence is their spread.", "Tensors have x along a and y in the plane of a and b, and a Born tensor is that of the atom at its site's listed position, with a row for each direction of the field. An element's sites are numbered in the structure's order.", "The structure's stability wasn't tested in HSE06.", "The remaining notes are on the crystal's structure and ground state.", "The gap in r²SCAN+rVV10 is typically 20 to 30% too narrow, by our tests."], "caution": "The crystal's structure or ground state is in some doubt; see the notes after the results.", "structure": {"cell": {"a": 7.263, "b": 9.904, "c": 7.325}, "sites": [["K", "4a", 0, 0.077, 0], ["K", "4a", 0, 0.395, 0.2266], ["S", "4a", 0, 0.2956, 0.6811], ["S", "8b", 0.2298, 0.341, 0.8424]], "relaxed_in": "r²SCAN+rVV10", "starting_structure": "a measured one from the Crystallography Open Database"}, "values": {"electronic_permittivity": 3.62, "refractive_index": 1.9, "principal_refractive_indices": [1.739, 1.866, 2.083], "birefringence": 0.344, "reflectance_below_the_gap": 0.097, "electronic_polarisability_Å3_per_formula_unit": 14.6, "electronic_permittivity_tensor": [[4.34, 0, 0], [0, 3.02, 0], [0, 0, 3.48]], "born_charges_e": [{"site": "K1", "mean": 1.22, "tensor": [[1.28, 0, 0], [0, 1.29, 0.01], [0, -0.01, 1.08]]}, {"site": "K2", "mean": 1.11, "tensor": [[0.93, 0, 0], [0, 1.24, 0.05], [0, 0.05, 1.16]]}, {"site": "S1", "mean": 0.15, "tensor": [[1.13, 0, 0], [0, -0.57, 0.35], [0, 0.39, -0.1]]}, {"site": "S2", "mean": -1.24, "tensor": [[-1.67, -0.27, -0.45], [-0.09, -0.98, -0.07], [-0.08, -0.12, -1.07]]}]}, "ground_state": {"method": "r²SCAN+rVV10", "program": "dft", "energy_above_hull_meV_per_atom": 0, "magnetic_order": "none"}, "notes_on_the_results": {"notes": ["The field's first k-mesh was too coarse, so HSE06's response is from a finer one.", "The remaining notes are on the crystal's structure and ground state.", "Learned potentials relaxed some other structures of this formula and put them higher, and DFT didn't calculate them, so one may still be lower."]}, "run_times": {"this_property": ["HSE06 single point (10 atoms, 16 k-points): 10 s on 16 vCPUs (AMD EPYC).", "HSE06 DFPT permittivity and Born charges with their ground state (10 atoms, 16 k-points): 7.6 min on 16 vCPUs (AMD EPYC).", "r²SCAN DFPT permittivity and Born charges with their ground state (10 atoms, 16 k-points): 57 s on 4 vCPUs (AMD EPYC).", "r²SCAN DFPT permittivity and Born charges with their ground state (10 atoms, 60 k-points, further k-points of its own for the field's response): 18 s on 16 vCPUs (AMD EPYC).", "HSE06 DFPT permittivity and Born charges with their ground state (10 atoms, 64 k-points, further k-points of its own for the field's response): 53 s on 32 vCPUs (AMD EPYC).", "Together these used 2.7 vCPU-hours."]}}